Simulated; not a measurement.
{"formula": "NiHI3", "space_group": "P-1", "property": "magnetic ground state among collinear orders", "method": {"name": "r²SCAN+U+rVV10 (U = 2.4 eV on Ni)", "program": "dft", "known_error": "On oxides and halides with a U in our tests, it told rightly whether a magnet has a net moment or is an antiferromagnet in 158 of 184, missed measured ordered moments by 0.3 μB on average, and gave an order to 10 of 11 that really have none. Its competing phases and elements may have used any of our builds. Put on one zero, their energies agreed within 0.13 meV per atom in nine of ten, but about one magnetic run in fifty ended in another state."}, "notes": ["The moments are spins alone, and a site's is that within a sphere whose radius is about 0.4 of its atom's shortest bond.", "A label such as I2 counts that element's sites, in the structure's order.", "The values with spin–orbit coupling rest on a further run, with no atom moved and the spins started along c. All the others leave it out.", "In our tests on five chlorides and bromides, the gap in r²SCAN with a U was up to 1.5 eV too narrow.", "With spin–orbit coupling a gap in r²SCAN+U+rVV10 is usually too narrow, so it needn't be nearer the real one than the gap without."], "caution": "Some of these results are doubtful; see the notes after them.", "values": {"magnetic_order": "antiferromagnetic", "kind_of_order_is_decided_in_this_method": true, "net_moment_μB_per_formula_unit": 0.0, "site_moments_μB": {"Ni": [1.53, -1.53], "I2": [0.15, -0.15], "I3": [0.07, -0.07]}, "with_spin_orbit": {"sizes_of_spin_moments_μB": {"Ni": 1.52}}, "without_it_on_the_same_k_points": {"sizes_of_spin_moments_μB": {"Ni": 1.53}}, "list_of_orders": [{"order": "the ground state's order (spins opposed in none of the Ni–Ni pairs at 3.97 Å, none at 4.00 Å, all at 6.55 Å and all at 7.18 Å)", "energy_meV_per_magnetic_atom": -3.3}, {"order": "spins opposed in none of the Ni–Ni pairs at 3.97 Å, none at 4.00 Å, none at 6.55 Å and all at 7.18 Å", "energy_meV_per_magnetic_atom": -3.2}, {"order": "spins opposed in none of the Ni–Ni pairs at 3.97 Å, none at 4.00 Å, all at 6.55 Å and none at 7.18 Å", "energy_meV_per_magnetic_atom": -1.4}, {"order": "parallel spins", "energy_meV_per_magnetic_atom": 0}, {"order": "spins opposed in all of the Ni–Ni pairs at 3.97 Å, none at 4.00 Å, none at 6.55 Å and all at 7.18 Å", "energy_meV_per_magnetic_atom": 5.9}]}, "structure": {"cell": {"a": 4.003, "b": 7.163, "c": 10.063, "alpha": 97.3, "beta": 99.6, "gamma": 89.83}, "sites": [["Ni", "2i", 0.173, 0.0428, 0.3325], ["H", "2i", 0.2397, 0.2347, 0.0358], ["I", "2i", 0.0896, 0.3405, 0.1711], ["I", "2i", 0.2575, 0.7716, 0.5096], ["I", "2i", 0.3855, 0.1439, 0.8166]], "relaxed_in": "r²SCAN+U+rVV10 (U = 2.4 eV on Ni)", "starting_structure": "a calculated one from the Alexandria database"}, "ground_state": {"method": "r²SCAN+U+rVV10", "program": "dft", "energy_above_hull_meV_per_atom": 41}, "notes_on_the_results": {"notes": ["By their coarse meshes of k-points, the list's energies can be several meV off.", "The crystal's relaxation moved far from the starting structure.", "Spins are parallel out to 4.02 Å, and opposed in all of the Ni–Ni pairs at 6.55 Å and in none at 6.88 Å. The spins form (0 1 −1) layers 2.6 to 3.6 Å apart, two up and two down.", "This is the lowest state found from 22 collinear starts. The list's distances and energies, per Ni, are from rougher runs with fewer k-points, on the structure relaxed from parallel spins. With the two compared states relaxed and with the full k-points, this state lies 3.4 meV per Ni below parallel spins. The list leaves out further states, from +7.6 up.", "The ground state's band edges weren't searched for again with spin–orbit coupling, so its gap with that may be too wide."]}}